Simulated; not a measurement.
{"formula": "PaBr3", "space_group": "P-1", "property": "magnetic ground state among collinear orders", "method": {"name": "r²SCAN+rVV10", "program": "dft", "known_error": "On compounds of Ce, Yb and the actinides in our tests, it told rightly whether a magnet has a net moment or is an antiferromagnet in 29 of 41, and gave moments to 30 of 43 that have no magnetic order. Its competing phases and elements may have used any of our builds. Put on one zero, their energies agreed within 0.13 meV per atom in nine of ten, but about one magnetic run in fifty ended in another state."}, "notes": ["The moments are spins alone, and a site's is that within a sphere whose radius is about 0.4 of its atom's shortest bond.", "The values with spin–orbit coupling rest on a further run, with no atom moved and the spins started along c. All the others leave it out.", "Few compounds of Pa have been made, so a missing competing phase is likelier than usual.", "A partly filled 5f shell has several states in r²SCAN, and a calculation can end in one that is up to 0.1 eV per atom above the lowest, with another gap and another ranking of the magnetic orders. An order of the 5f electrons can distort a crystal far more here than it really does: in our tests it strained a cubic one by 3.5%.", "The moments on protactinium are the spins alone, without the orbital moment, which opposes the spin and is usually as large or larger. The real moments on protactinium, and their order, may be quite different, or they may vanish.", "r²SCAN puts the filled 5f levels of protactinium too high and the empty ones too low, so the real gap may be much wider than r²SCAN's, as it was by 1.5 to 2 eV in our tests of three dioxides.", "With spin–orbit coupling a gap in r²SCAN+rVV10 is usually too narrow, so it needn't be nearer the real one than the gap without."], "caution": "Some of these results are doubtful; see the notes after them.", "values": {"magnetic_order": "ferromagnetic", "kind_of_order_is_decided_in_this_method": false, "net_moment_μB_per_formula_unit": 2.0, "magnetisation_T": 0.17, "site_moments_μB": {"Pa": 1.43}, "with_spin_orbit": {"sizes_of_spin_moments_μB": {"Pa": 1.35}, "net_spin_moment_μB_per_formula_unit": 1.94}, "without_it_on_the_same_k_points": {"sizes_of_spin_moments_μB": {"Pa": 1.43}, "net_spin_moment_μB_per_formula_unit": 2.0}, "list_of_orders_from_another_structure_or_filling": [{"order": "spins opposed in none of the Pa–Pa pairs at 3.59 Å, none at 4.08 Å and all at 7.08 Å", "energy_meV_per_magnetic_atom": -0.2}, {"order": "parallel spins", "energy_meV_per_magnetic_atom": 0}, {"order": "spins opposed in none of the Pa–Pa pairs at 3.59 Å, none at 4.08 Å and half at 7.08 Å", "energy_meV_per_magnetic_atom": 0.1}, {"order": "spins opposed in none of the Pa–Pa pairs at 3.59 Å, half at 4.08 Å and half at 7.08 Å", "energy_meV_per_magnetic_atom": 10.2}, {"order": "spins opposed in all of the Pa–Pa pairs at 3.59 Å, none at 4.08 Å and all at 7.08 Å", "energy_meV_per_magnetic_atom": 131}]}, "structure": {"cell": {"a": 6.695, "b": 6.96, "c": 7.063, "alpha": 100.45, "beta": 98.84, "gamma": 118.73}, "sites": [["Pa", "2i", 0.1814, 0.3622, 0.0015], ["Br", "2i", 0.0842, 0.9212, 0.7625], ["Br", "2i", 0.2633, 0.7683, 0.2706], ["Br", "2i", 0.4102, 0.5856, 0.7299]], "relaxed_in": "r²SCAN+rVV10", "starting_structure": "a calculated one from the Open Quantum Materials Database"}, "ground_state": {"method": "r²SCAN+rVV10", "program": "dft", "energy_above_hull_meV_per_atom": 84}, "notes_on_the_results": {"notes": ["By their coarse meshes of k-points, the list's energies can be several meV off.", "The runs in the list of orders had another structure, spin state or filling of the orbitals than the ground state, so their energies don't measure the coupling of its spins.", "The crystal's relaxation began in space group C2/m with 8 atoms in the primitive cell, and didn't keep that symmetry.", "The crystal lies 84 meV per atom above another structure of this formula, one built by analogy with a form of NpBr₃, in space group Cmcm.", "The magnetic order is undecided, since an order that lay near or below parallel spins in rougher runs has no final run on this structure. The values are for the lowest that has one.", "This is the lowest state found from 20 collinear starts. The list's distances and energies, per Pa, are from rougher runs with fewer k-points, on the structure to which parallel spins first relaxed. With the two compared states relaxed and with the full k-points, the best other state (spins opposed in none of the pairs at 3.59 Å, half at 4.08 Å and none at 7.08 Å) lies 4.1 meV per Pa higher. The list leaves out further states, from +10.3 up.", "Parallel spins gain 72 meV per Pa by a distortion that changes the crystal's symmetry, to which an opposed order led. Much of that gain may come from another filling of the f orbitals, and not from the atoms' moves.", "Another order, which lay 0.2 meV per Pa below parallel spins in the rougher runs, has no final run on this state's structure. So their lead may be smaller."]}}